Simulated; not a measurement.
{"formula": "BaSr8In2", "space_group": "C2/m", "property": "plasma frequency and Fermi velocity", "method": {"name": "r²SCAN", "program": "The DFT code and BoltzTraP2 26.3.1", "known_error": "In our tests on 28 metals, its plasma frequencies missed the measured ones by 13% in the median and were mostly too high, most of all in the magnets Fe and FeSn, at 1.7 and 2.6 times the measured."}, "notes": ["BoltzTraP2 interpolated the bands from 914 irreducible k-points. The sums over the Fermi surface are at 300 K, without spin–orbit coupling. The plasma frequency is Drude's, unscreened. All electrons are taken to have one mean free path λ, which isn't calculated. Correlations that make electrons heavier are left out.", "These are the figures of the magnetic order that is given, and can change much with that order."], "caution": "The crystal's structure or ground state is in some doubt; see the notes after the results.", "structure": {"cell": {"a": 21.634, "b": 5.5, "c": 9.735, "beta": 112.66}, "sites": [["Ba", "2a", 0, 0, 0], ["Sr", "4i", 0.1076, 0, 0.4956], ["Sr", "4i", 0.1847, 0, 0.9388], ["Sr", "4i", 0.3089, 0, 0.698], ["Sr", "4i", 0.4526, 0, 0.269], ["In", "4i", 0.2987, 0, 0.3036]], "relaxed_in": "r²SCAN", "starting_structure": "a calculated one from the Alexandria database"}, "values": {"plasma_frequency_eV": 1.44, "rms_fermi_velocity_1e5_m_per_s": 2.35, "resistivity_times_mean_free_path_1e-16_ohm_m2": 60.5, "lowest_plasma_frequency_eV": 1.22, "highest_plasma_frequency_eV": 1.74, "resistivity_times_mean_free_path_along_best_axis_1e-16_ohm_m2": 43.9, "resistivity_times_mean_free_path_along_worst_axis_1e-16_ohm_m2": 77.9, "spin_polarisation_of_current_percent": 11}, "ground_state": {"method": "r²SCAN", "program": "dft", "energy_above_hull_meV_per_atom": 54, "magnetic_order": "ferromagnetic", "kind_of_order_is_decided_in_this_method": false}, "notes_on_the_results": {"notes": ["The plasma frequency is 1.74 eV at 10° from the normal to the bc plane, 1.31 at 10° from c and 1.22 along b, with a root mean square of 1.44.", "The resistivity times λ is 43.9 × 10⁻¹⁶ Ω m² at 8° from the normal to the bc plane, 71.6 at 8° from c and 77.9 along b, with a harmonic mean of 60.5.", "The mean plasma frequency is 1.08 eV for the majority spin and 0.96 eV for the minority spin, which add in squares. In these sums the two spins have 0.41 and 0.29 states per eV and atom, with root-mean-square velocities of 2.29 and 2.44 × 10⁵ m/s. With one relaxation time, the current's spin polarisation is 11%, in favour of the majority spin.", "The remaining notes are on the crystal's structure and ground state.", "The magnetic order is undecided, since no order with opposed spins was tried. DFT often gives a metal weak moments that the real one lacks, so this one's may not be real."]}, "run_times": {"this_property": ["r²SCAN single point with band energies, 7 runs (11 atoms, 200 k-points, spin-polarised): from 78 s (bands at 50 k-points) to 2.6 min (bands at 914 k-points) on 16 vCPUs (AMD EPYC), summing to 13 min.", "BoltzTraP2, band interpolation and Boltzmann transport, 4 runs (11 atoms): from 3 s (17 bands, 50 irreducible k-points) to 7 s (18 bands, 914 irreducible k-points) on 4 vCPUs (AMD EPYC), summing to 16 s.", "Together these used 3.4 vCPU-hours."]}}